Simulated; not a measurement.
{"property": "binding energies and charge levels of a defect pair", "host": "monoclinic HfO₂", "formula": "HfO2", "space_group": "P2_1/c", "defect": "Sc on a site of Hf next to Ta on a site of Hf", "symbol": "Sc_Hf–Ta_Hf", "method": "The defects' values and the gaps are calculated by DFT, and not measured. The main ones are the hybrid HSE06's, with PBE0's and r²SCAN's beside them where those were obtained. The program is the DFT code, a plane-wave PAW code, at 420 eV, with one mean-value k-point in each supercell. In every functional the cell is held at r²SCAN's lattice, and the host's sites and the distances between them are r²SCAN's. At each charge r²SCAN relaxed many starts in the small cell (sites, bonds made or broken, spins and random moves), and the best of those in the main cell. HSE06 then relaxed the best few at the charges that might be stable, with further starts where a carrier might settle on one atom. PBE0, whose gap is wider, relaxed HSE06's lowest states again. Charged cells have Kumagai and Oba's correction (Phys. Rev. B 89, 195205), by our own code, with the static permittivity. Band edges are the perfect crystal's in the same functional, a hybrid's from a coarse mesh plus r²SCAN's change to a fine one, and they aren't shifted to the measured gap. As a check of the size, r²SCAN's lowest structures were relaxed again in the large cell. There is no spin–orbit coupling, dispersion term or vibrational energy. Each run's spin is collinear and fixed. Open shells with no net spin were tried only on dangling bonds in a covalent crystal, or where some moments had turned over by themselves. Holes on separate anions were mostly tried only with parallel spins, so their net spin is undecided.", "known_error": "Against 60 measured levels of pairs, most of them in Si and none a deep one in an oxide, this method's HSE06 missed by 0.09 eV on average and by at most 0.42, so close levels or spins may be in the wrong order, and 14 of the 60 came out metastable or at or beyond a band's edge. Against 18 measured binding energies HSE06 missed by 0.21 eV on average and by at most 0.74, nearly always binding too strongly. Other functionals' values weren't checked against measurements. Levels in wide-gap oxides and nitrides are probably less sure, since they move with the share of exact exchange. The large cell moved about 95% of r²SCAN's levels and bindings by 0.09 eV or less, though it tends to move a layered host's further. Searching 61 defects again, with three times the random moves, found a lower state in HSE06 for 5 of them, by 0.2 to 0.5 eV, and at 7 of 183 stable charges.", "definitions": "The two parts are nearest neighbours of their kinds of site, and an interstitial lies beside its partner or on an atom beside it. A binding energy is the separate parts' energy less the pair's, so it's positive where they attract. At a fixed charge the parts share it in the cheapest way that their counted states allow, which may leave a hole (h⁺) or an electron (e⁻) to the crystal. At a given Fermi level each has its own stable charge, and electrons come and go at that level. A neutral defect is the lowest of its neutral state and its charged ones with their carriers given to the crystal, at the band's edge or self-trapped. Each charge has the lowest sites, shape and spin that were found for it, so a level may join states on unlike sites. Levels are thermodynamic. Stable charges, structures and unlabelled values are HSE06's. A level at or just beyond an edge is of a localised state, and may lie inside the real gap, above all where HSE06's is too narrow. Another functional's values are for the same charges, from its own valence band, and may lie outside its own gap. They're left out where no such state was obtained in it, or its lowest isn't counted. A state isn't counted if a carrier has over 30% of its weight spread on the far half of the atoms, so shallow, hydrogen-like levels are missing, and such a donor or acceptor shows as charged across the gap. Nor is one in which the host breaks down at an extreme charge, by joining its anions with more holes than the parts bring or by further atoms leaving their sites, though most that have a milder charge's shape do count, as do most pairs with v_O at +2. Such states weren't searched in full. A state's energy is its cell's less the perfect cell's, with its electrons exchanged at the valence band's top and no reservoir for its atoms. Its nearest atoms are in Å from its middle. An atom's moment is the spin in its share of the cell, which can be a neighbour's dangling bond's. A small v is a vacancy.", "notes_with_values_in_HSE06_unless_they_name_another_method": ["Some of these results are doubtful; see the notes after them."], "band_gap_eV": {"HSE06": 5.69, "PBE0": 6.45, "r2SCAN": 4.59}, "binding_energies": {"at_fixed_charge": [{"reaction": "Sc_Hf(0) + Ta_Hf(+1) → Sc_Hf–Ta_Hf(+1)", "binding_eV": {"HSE06": 0.09, "PBE0": 0.09}}, {"reaction": "Sc_Hf(-1) + Ta_Hf(+1) → Sc_Hf–Ta_Hf(0)", "binding_eV": {"HSE06": 0.28, "PBE0": 0.29, "r2SCAN": 0.28, "r2SCAN_in_the_large_cell": 0.28}}, {"reaction": "Sc_Hf(-1) + Ta_Hf(0) → Sc_Hf–Ta_Hf(-1)", "binding_eV": {"HSE06": 0.05, "PBE0": 0.05, "r2SCAN": 0.05, "r2SCAN_in_the_large_cell": 0.05}}, {"reaction": "Sc_Hf(-1) + Ta_Hf(-1) → Sc_Hf–Ta_Hf(-2)", "binding_eV": {"HSE06": -0.16, "PBE0": -0.17, "r2SCAN": -0.15, "r2SCAN_in_the_large_cell": -0.16}}], "by_fermi_level_in_HSE06": [{"fermi_level": "the host's own trapped hole's", "reaction": "Sc_Hf(+1) + Ta_Hf(+1) + e⁻ → Sc_Hf–Ta_Hf(+1)", "doubt": "Undecided, since in HSE06 it would move by -1.1 eV with the rearranged states that aren't counted.", "binding_eV": {"HSE06": -0.07}}, {"fermi_level": "mid-gap", "reaction": "Sc_Hf(-1) + Ta_Hf(+1) → Sc_Hf–Ta_Hf(0)", "binding_eV": {"HSE06": 0.28}}, {"fermi_level": "the conduction band's bottom", "reaction": "Sc_Hf(-1) + Ta_Hf(-1) → Sc_Hf–Ta_Hf(-2)", "binding_eV": {"HSE06": -0.16}}], "between_neutral_defects_in_HSE06": {"binding_eV": {"HSE06": 4.28}, "with_their_carriers_in_the_crystal": []}, "further_apart_in_r2SCAN": {"charge": 0, "about": "Some pairings beyond nearest neighbours, on the nearest pair's kinds of site, each relaxed once at its spin, with no search. A negative energy means that it's bound more strongly.", "pairings": [{"sites_apart_Å": 4.54, "energy_above_the_nearest_pair_eV": {"r2SCAN": 0.12}}]}}, "stable_charges_in_HSE06": [1, 0, -1, -2], "charge_transition_levels": [{"transition": "(+1/0)", "above_valence_band_eV": {"HSE06": 0.36, "PBE0": 0.75}, "below_conduction_band_in_HSE06_eV": 5.32}, {"transition": "(0/-1)", "above_valence_band_eV": {"HSE06": 4.79, "PBE0": 5.18, "r2SCAN": 4.09, "r2SCAN_in_the_large_cell": 4.08}, "below_conduction_band_in_HSE06_eV": 0.9}, {"transition": "(-1/-2)", "above_valence_band_eV": {"HSE06": 5.39, "PBE0": 5.79, "r2SCAN": 4.54, "r2SCAN_in_the_large_cell": 4.55}, "below_conduction_band_in_HSE06_eV": 0.3}], "parts_alone": {"Sc_Hf": {"stable_charges_in_HSE06": [1, 0, -1], "charge_transition_levels": [{"transition": "(+1/0)", "above_valence_band_eV": {"HSE06": 0.27, "PBE0": 0.65}, "below_conduction_band_in_HSE06_eV": 5.42}, {"transition": "(0/-1)", "above_valence_band_eV": {"HSE06": 0.56, "PBE0": 0.94}, "below_conduction_band_in_HSE06_eV": 5.13}]}, "Ta_Hf": {"stable_charges_in_HSE06": [1, 0, -1], "charge_transition_levels": [{"transition": "(+1/0)", "above_valence_band_eV": {"HSE06": 4.55, "PBE0": 4.95, "r2SCAN": 3.86, "r2SCAN_in_the_large_cell": 3.86}, "below_conduction_band_in_HSE06_eV": 1.13}, {"transition": "(0/-1)", "above_valence_band_eV": {"HSE06": 5.18, "PBE0": 5.58, "r2SCAN": 4.34, "r2SCAN_in_the_large_cell": 4.34}, "below_conduction_band_in_HSE06_eV": 0.51}]}}, "states": [{"method": "HSE06", "charge": 1, "stable_for_fermi_levels_eV": [0.0, 0.36], "net_spin_μB": 1, "structure": "One Ta lies on a 7-fold site of Hf, with 7 O at 1.94 to 2.22 Å. One Sc lies on a 7-fold site of Hf, with 7 O at 2.04 to 2.31 Å. Those two atoms are 3.34 Å apart. Its largest moments, in μB, are 0.82 on O.", "energy_eV": {"HSE06": 19376.34}, "of_which_Kumagai_Oba_correction_eV": -0.119, "nearest_atoms": ["Ta -1.09 -1.24 -0.25", "Sc 1.09 1.24 0.25", "O -2.24 0.16 0.43", "O -2.71 -2.33 -0.52", "O 0.40 -0.21 -1.18", "O 2.88 0.27 0.44", "O -0.47 -2.68 1.09", "O -1.81 -0.62 -2.08", "O 1.89 2.01 2.06", "O -0.01 -0.27 1.36", "O -0.47 2.44 1.18", "O 2.39 2.81 -0.53", "O -0.04 -2.79 -1.44", "O 0.05 2.38 -1.47"], "next_state_found": {"method": "HSE06", "higher_by_eV": {"HSE06": 0.2}, "net_spin_μB": 1, "structure": "One Sc lies on a 7-fold site of Hf, with 7 O at 2.04 to 2.28 Å. One Ta lies on a 7-fold site of Hf, with 7 O at 1.92 to 2.18 Å. Those two atoms are 3.44 Å apart. Its largest moments, in μB, are 0.80 on O."}}, {"method": "HSE06", "charge": 0, "stable_for_fermi_levels_eV": [0.36, 4.79], "net_spin_μB": 0, "structure": "One Sc lies on a 7-fold site of Hf, with 7 O at 2.05 to 2.31 Å. One Ta lies on a 7-fold site of Hf, with 7 O at 1.92 to 2.21 Å. Those two atoms are 3.26 Å apart.", "energy_eV": {"HSE06": 19376.703}, "of_which_Kumagai_Oba_correction_eV": 0, "nearest_atoms": ["Sc -1.21 0.22 -1.08", "Ta 1.21 -0.22 1.08", "O -0.37 0.86 0.87", "O 0.09 -1.65 1.78", "O 0.55 -0.83 -0.72", "O -0.05 1.75 -1.80", "O 1.87 1.21 2.44", "O 2.78 -1.28 0.17", "O -1.88 -1.25 -2.51", "O -2.75 1.36 -0.07", "O 2.34 -1.22 2.69", "O 2.30 1.31 -0.09", "O -2.32 -1.34 0.13", "O -2.39 1.30 -2.74"], "next_state_found": {"method": "HSE06", "higher_by_eV": {"HSE06": 0.03}, "net_spin_μB": 0, "structure": "One Sc lies on a 7-fold site of Hf, with 7 O at 2.04 to 2.39 Å. One Ta lies on a 7-fold site of Hf, with 7 O at 1.95 to 2.20 Å. Those two atoms are 3.58 Å apart."}}, {"method": "HSE06", "charge": -1, "stable_for_fermi_levels_eV": [4.79, 5.39], "net_spin_μB": 1, "structure": "One Sc lies on a 7-fold site of Hf, with 7 O at 2.05 to 2.34 Å. One Ta lies on a 7-fold site of Hf, with 7 O at 2.02 to 2.23 Å. Those two atoms are 3.25 Å apart. Its largest moments, in μB, are 0.67 on Ta.", "energy_eV": {"HSE06": 19381.494}, "of_which_Kumagai_Oba_correction_eV": 0.279, "nearest_atoms": ["Sc 1.22 -0.23 1.05", "Ta -1.22 0.23 -1.05", "O -0.56 0.83 0.76", "O -0.04 1.67 -1.83", "O 0.45 -0.89 -0.84", "O 0.07 -1.75 1.82", "O -1.83 -1.26 -2.50", "O -2.84 1.32 -0.09", "O 2.82 -1.35 0.08", "O 1.91 1.25 2.51", "O -2.29 -1.34 0.12", "O -2.33 1.23 -2.70", "O 2.35 1.35 -0.13", "O 2.41 -1.30 2.75"], "next_state_found": {"method": "HSE06", "higher_by_eV": {"HSE06": 0.03}, "net_spin_μB": 1, "structure": "One Sc lies on a 7-fold site of Hf, with 7 O at 2.05 to 2.36 Å. One Ta lies on a 7-fold site of Hf, with 7 O at 2.02 to 2.22 Å. Those two atoms are 3.57 Å apart. Its largest moments, in μB, are 0.67 on Ta."}}, {"method": "HSE06", "charge": -2, "stable_for_fermi_levels_eV": [5.39, 5.69], "net_spin_μB": 2, "structure": "One Sc lies on a 7-fold site of Hf, with 7 O at 2.05 to 2.38 Å. One Ta lies on a 7-fold site of Hf, with 7 O at 2.07 to 2.27 Å. Those two atoms are 3.26 Å apart. Its largest moments, in μB, are 1.23 on Ta.", "energy_eV": {"HSE06": 19386.881}, "of_which_Kumagai_Oba_correction_eV": 0.73, "nearest_atoms": ["Sc 1.23 -0.21 1.04", "Ta -1.23 0.21 -1.04", "O -0.48 0.88 0.79", "O 0.11 -1.75 1.83", "O 0.50 -0.90 -0.83", "O 0.01 1.74 -1.81", "O 1.95 1.25 2.53", "O 2.87 -1.35 0.10", "O -1.82 -1.32 -2.54", "O -2.87 1.33 -0.04", "O -2.27 -1.38 0.13", "O 2.40 1.35 -0.11", "O -2.36 1.26 -2.71", "O 2.45 -1.30 2.77"], "next_state_found": {"method": "HSE06", "higher_by_eV": {"HSE06": 0.03}, "net_spin_μB": 2, "structure": "One Ta lies on a 7-fold site of Hf, with 7 O at 2.07 to 2.27 Å. One Sc lies on a 7-fold site of Hf, with 7 O at 2.04 to 2.31 Å. Those two atoms are 3.91 Å apart. Its largest moments, in μB, are 1.24 on Ta."}}, {"method": "HSE06", "charge": -4, "stable_for_fermi_levels_eV": null, "net_spin_μB": 0, "structure": "One Ta lies 0.32 Å from a 7-fold site of Hf, with 7 O at 2.10 to 2.38 Å. One Sc lies on a 7-fold site of Hf, with 7 O at 2.04 to 2.29 Å. Those two atoms are 4.12 Å apart.", "energy_eV": {"HSE06": 19399.142}, "of_which_Kumagai_Oba_correction_eV": 2.109}, {"method": "HSE06", "charge": -5, "stable_for_fermi_levels_eV": null, "net_spin_μB": 1, "structure": "One Sc lies on a 7-fold site of Hf, with 7 O at 2.03 to 2.25 Å. One Ta lies 0.82 Å from a 7-fold site of Hf, with 5 O at 2.00 to 2.50 Å. Those two atoms are 3.61 Å apart. Of the host's other atoms, these have drawn together: Hf–O from 3.73 to 2.80 Å. Of the host's other atoms, these have drawn apart: Hf–O from 2.16 to 2.97 Å. Its largest moments, in μB, are 0.54 on Ta.", "energy_eV": {"HSE06": 19405.325}, "of_which_Kumagai_Oba_correction_eV": 2.796}], "search": {"charges_tried": [-6, -5, -4, -3, -2, -1, 0, 1, 2, 3], "r2SCAN_relaxations_in_the_small_cell": 482, "r2SCAN_relaxations_in_the_main_cell": 48, "HSE06_relaxations": 24}, "host_crystal": {"lattice": "relaxed in r²SCAN", "primitive_cell_Å": ["5.1140 0.0000 -0.0063", "0.0000 5.1815 0.0000", "-0.8642 0.0000 5.2243"], "atoms_Å": ["Hf 0.8923 0.2168 1.5230", "Hf 3.3574 4.9648 3.6950", "Hf 3.7896 2.8075 1.0828", "Hf 0.4602 2.3740 4.1351", "O -0.1845 3.8465 2.7241", "O 4.4343 1.3350 2.4938", "O 4.0022 1.2557 5.1060", "O 0.2476 3.9258 0.1120", "O 1.6318 0.8613 3.4243", "O 2.6180 4.3202 1.7937", "O 2.1859 3.4521 4.4058", "O 2.0639 1.7294 0.8121"], "static_permittivity_in_r2SCAN_xx_yy_zz": [19.8, 18.3, 15.0], "supercells": {"small": {"atoms": 96, "nearest_image_Å": 10.6}, "main": {"atoms": 144, "nearest_image_Å": 12.4, "matrix": [[-1, 2, -1], [1, 2, 1], [2, -1, -1]], "k_point": [0.23, -0.23, -0.208]}, "large": {"atoms": 288, "nearest_image_Å": 15.9}}}, "notes_on_the_results": {"notes_with_values_in_HSE06_unless_they_name_another_method": ["Sc_Hf(+1) has a state in which atoms of the host have joined or left their sites to take the further holes, which isn't counted. It would lie under the less positive charges for a Fermi level below 0.90 eV. The state that is given lies 0.98 eV above it.", "Sc_Hf(+2) has a state in which atoms of the host have joined or left their sites to take the further holes, which isn't counted. It would lie under the less positive charges for a Fermi level below 0.68 eV.", "In HSE06 the host traps a hole by itself, 0.10 eV from the band's edge, so a further one that a defect holds no more than 0.05 eV deeper isn't counted."]}, "run_times": ["search of many r²SCAN relaxations, four at a time, in the small cell, 13 runs (96 atoms): 1,576 to 4,120 s each on 16 vCPUs (AMD EPYC).", "r²SCAN relaxation, in the main cell, 50 runs: 79 to 709 s each on 8 vCPUs (AMD EPYC, Intel Xeon).", "HSE06 band edges, in the primitive cell (12 atoms): 17 s on 32 vCPUs (AMD EPYC).", "r²SCAN band edges, in the primitive cell, 2 runs (12 atoms): 8 to 42 s each on 32 vCPUs (AMD EPYC).", "HSE06 relaxation, in the main cell, 25 runs: 7 to 43 s each on one H100.", "r²SCAN relaxation, in the large cell: 94 s on 32 vCPUs (AMD EPYC).", "r²SCAN relaxation, in the large cell, 4 runs: 8 to 13 s each on one H100.", "PBE0 relaxation, in the main cell, 6 runs: 6 to 21 s each on one H100.", "PBE0 band edges, in the primitive cell (12 atoms): 15 s on 32 vCPUs (AMD EPYC)."]}